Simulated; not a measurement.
{"formula": "CsI", "space_group": "Pm-3m", "property": "the optical frequencies, with the atoms that move in each", "method": {"name": "lattice dynamics at Γ, starting from the crystal as relaxed in HSE06+D3", "program": "our DFT code", "run_in": "HSE06+D3", "as_run": ["Our DFT code calculated the vibrations at Γ by perturbation theory in HSE06+D3, for the relaxed crystal."], "in_general": "The harmonic frequencies at the zone centre of the primitive cell are calculated in the ground state's own method and magnetic order, for a metal or an insulator. They leave out the longitudinal shift, anharmonicity and the rest of the zone, so they can't show that a crystal is stable. Against 15 or more crystals' measurements, r²SCAN's and HSE06's highest frequency was typically 2 or 3% off, more if soft. Our DFT code gives the force constants, or VASP the forces on displaced atoms, from which our own scripts take them. The scripts impose the crystal's symmetry and the acoustic sum rule, and find the modes."}, "notes": ["Our DFT code calculated the vibrations at Γ by perturbation theory in HSE06+D3, for the relaxed crystal."], "values": {"lowest_optical_vibration_at_Γ_in_cm⁻¹": 66, "highest_vibration_at_Γ_without_the_longitudinal_shift_in_cm⁻¹": 66}, "structure": {"cell": {"a": 4.485}, "sites": [["Cs", "1a", 0, 0, 0], ["I", "1b", 0.5, 0.5, 0.5]], "relaxed_in": "HSE06+D3", "starting_structure": "a measured one from the Crystallography Open Database"}, "notes_on_the_results": {"notes": ["Optical vibrations at Γ in cm⁻¹: 66 (×3). Its kinetic energy is 51% I and 49% Cs. In a polar crystal these are the transverse frequencies.", "Each element's frequency in cm⁻¹, if one of its atoms moved in every primitive cell, all in step, with the other atoms held, as a root mean square over sites and directions: Cs 46 and I 47. The root mean square of all the frequencies at Γ, with the three acoustic ones as zero, is 47 cm⁻¹."]}, "run_times": {"this_calculation": ["Our DFT code, HSE06+D3 DFPT Γ-point phonons with their ground state (2 atoms, 5×5×5 k-mesh): 37 s on 16 vCPUs (Intel Xeon)."]}}